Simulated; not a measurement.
{"material": "amorphous Sb₃₈Se₅₇S₅", "family": "infrared chalcogenide glasses", "design": {"base": "Se", "second": "S", "second_percent": 5, "third": "Sb", "third_percent": 38, "fourth": null, "fourth_percent": 0}, "nominal_atomic_percent": {"S": 5.0, "Sb": 38.0, "Se": 57.0}, "method": "One cell of this glass. A learned potential (a NEP) made a melt of about 100 atoms at 1400 K. The DFT code then cooled it on r²SCAN+rVV10's own forces, from 1200 to 300 K at 14 K/ps under 0.3 GPa, at Γ, with large-core PAW datasets, a cutoff of 300 eV, a smearing of 0.15 eV, steps of 7 fs and a loose convergence of the electrons. It then relaxed the atoms and the volume at 0 K, with its usual datasets. One cell's values scatter about the glass's. The load was chosen to bring six trial glasses near their measured densities when a learned potential cooled them. So fast a quench leaves more disorder than a real glass has, and the composition may really crystallise or unmix. The DFT code calculated the cells in r²SCAN+rVV10 at Γ, without spin. A cell counts as relaxed if no force is over 0.15 eV/Å. A learned potential proposes how the ions follow a strain or a field, and directions in which it slides are pinned. That can leave one cell's modulus a fifth too high. The moduli are Voigt's averages, an upper bound. Neighbours are counted within 0.4 Å of the sum of their covalent radii but not across four-membered rings, and their means are over the atoms. The mean bond length averages each kind of bond's median. The formation energy is from the elements' crystals, in the same build and at the same cutoff but on their own k-meshes, with no correction. The electrons' responses are plain r²SCAN's. ε∞ and the Born charges are by perturbation theory, on a shifted 2×2×2 mesh. The spectrum is the DFT code's, of independent electrons on a 2×2×2 mesh, with the empty bands raised by HSE06's shift. Tauc's line is fitted where α is 100,000 to 400,000 per cm. The index is at 1550 nm, from that spectrum alone. The index leaves out the defects' absorption, below the Tauc gap or under 0.25 eV in r²SCAN. From that cut up to the foot of the range of Tauc's fit, or to 0.2 eV above the cut if that is higher, ε₂ is capped by a curve of Tauc's form, (1 − cut/E)², which is scaled to meet the spectrum there, so that ε₂ falls to zero with no step. That shape is a choice. The cut, and the share of ε₂ that the cap keeps, are the whole glass's. A nearly gapless cell's index can be a fifth from the others'.", "check_against_measurements": "None of these values has been checked against measurements.", "atoms_in_the_cell": {"S": 5, "Sb": 38, "Se": 57}, "density_g_per_cm3": 4.962, "youngs_modulus_gpa": null, "mean_coordination": 2.44, "mean_bond_length_angstrom": 2.601, "formation_energy_ev_per_atom": -0.172, "static_dielectric_constant": 20.552, "refractive_index": 3.065, "tauc_gap_ev": 1.517, "bulk_modulus_gpa": null, "shear_modulus_gpa": null, "electronic_dielectric_constant": 9.403, "hse06_gap_between_levels_at_gamma_ev": 1.567, "failures": [], "structure_relaxed_by_dft": {"cubic_cell_side_angstrom": 14.594, "positions_angstrom": {"S": [[8.576, 9.612, 6.482], [9.292, 13.474, 10.631], [1.335, 4.809, 12.115], [5.771, 2.545, 13.569], [3.759, 4.716, 0.417]], "Sb": [[1.434, 11.538, 11.788], [6.968, 0.902, 12.124], [0.353, 12.424, 6.562], [3.183, 8.001, 5.529], [12.864, 9.54, 11.015], [0.037, 2.823, 12.753], [0.943, 0.268, 9.753], [4.125, 3.984, 6.399], [0.783, 10.29, 2.457], [10.069, 10.858, 8.021], [8.763, 6.931, 12.671], [9.943, 3.74, 4.3], [2.709, 4.058, 2.61], [0.191, 3.124, 6.69], [6.179, 7.988, 8.131], [0.439, 7.005, 9.425], [3.619, 0.137, 4.772], [3.917, 2.745, 11.911], [11.301, 0.371, 10.293], [6.703, 2.163, 3.892], [4.85, 0.261, 0.656], [12.989, 12.984, 0.71], [4.586, 11.179, 14.054], [8.227, 10.73, 12.124], [9.265, 7.736, 1.64], [12.915, 1.091, 3.447], [8.231, 14.085, 8.439], [0.153, 6.908, 3.552], [6.143, 3.771, 9.472], [6.871, 12.07, 2.755], [9.972, 3.76, 7.68], [3.451, 8.432, 11.479], [9.71, 13.951, 13.853], [5.819, 11.251, 6.599], [11.504, 4.947, 0.603], [1.755, 6.006, 14.244], [10.365, 8.621, 5.129], [5.605, 7.48, 0.032]], "Se": [[11.426, 7.112, 8.168], [11.85, 2.511, 6.478], [9.26, 8.693, 10.826], [3.94, 10.271, 4.278], [6.516, 13.303, 13.496], [12.021, 10.142, 6.333], [4.884, 0.662, 10.595], [4.392, 12.77, 2.286], [14.164, 8.207, 1.385], [14.043, 0.053, 7.607], [6.395, 2.657, 7.191], [11.168, 6.246, 2.836], [4.849, 10.597, 11.478], [11.201, 5.155, 9.482], [13.559, 6.481, 7.296], [10.409, 11.462, 13.37], [14.231, 0.616, 1.285], [2.781, 7.064, 3.12], [7.231, 11.629, 8.821], [11.643, 0.858, 12.826], [7.478, 6.003, 9.153], [0.174, 9.614, 9.211], [10.856, 7.69, 14.142], [9.796, 4.582, 12.165], [14.034, 2.378, 10.216], [9.107, 4.223, 14.442], [5.302, 6.715, 12.158], [1.566, 5.368, 6.288], [10.309, 13.281, 7.102], [8.935, 1.391, 4.93], [14.375, 10.079, 13.097], [2.65, 1.735, 6.699], [7.165, 0.702, 1.79], [4.188, 13.22, 7.363], [2.988, 1.401, 2.386], [11.117, 2.615, 2.199], [2.069, 1.213, 12.946], [1.435, 13.344, 4.409], [13.236, 11.67, 2.923], [0.377, 9.249, 4.835], [9.392, 2.091, 9.601], [3.674, 8.13, 8.894], [14.144, 13.259, 11.246], [6.078, 9.648, 3.464], [7.434, 9.486, 14.399], [5.575, 6.859, 5.839], [0.414, 4.51, 1.356], [9.78, 9.917, 2.894], [3.716, 4.481, 8.899], [7.037, 13.036, 5.174], [13.271, 7.009, 11.359], [2.3, 12.47, 14.066], [10.68, 13.677, 1.657], [3.435, 8.867, 0.109], [7.66, 4.392, 3.022], [14.577, 2.977, 4.118], [2.39, 11.901, 8.125]]}}, "notes_on_the_results": {"why_null": "Values of youngs_modulus_gpa, bulk_modulus_gpa and shear_modulus_gpa that aren't known to be sound are left out."}, "run_times": ["melt and quench on a learned NEP in LAMMPS, and an anneal on PET-MAD-S 1.6, of which only 4 hot melts are used here, 6 runs (100 atoms): 806 to 1,089 s each on 4 vCPUs (AMD EPYC).", "r²SCAN+rVV10 dynamics in the DFT code, for one of a quench's four stages, 16 runs (100 atoms): 224 to 285 s each on one H100.", "r²SCAN+rVV10 relaxation, 4 runs (100 atoms): 141 to 199 s each on 8 vCPUs (AMD EPYC).", "r²SCAN optical spectrum and HSE06 levels in the DFT code, 4 runs (100 atoms): 205 to 445 s each on 16 vCPUs (Intel Xeon).", "r²SCAN+rVV10 elastic constants in the DFT code, with the ions' moves proposed by the learned potential PET-MAD-S 1.6, 4 runs (100 atoms): 188 to 621 s each on 16 vCPUs (AMD EPYC, Intel Xeon).", "r²SCAN response to a field in the DFT code, 4 runs (100 atoms): 22 to 25 s each on one H100.", "r²SCAN+rVV10 force constants in the DFT code, along moves proposed by the learned potential PET-MAD-S 1.6, 4 runs (100 atoms): 168 to 239 s each on 16 vCPUs (AMD EPYC, Intel Xeon)."]}